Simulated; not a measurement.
{"formula": "Ca2Mg2NiAs3", "space_group": "P6_3/mmc", "property": "magnetic ground state among collinear orders", "method": {"name": "r²SCAN", "program": "dft", "known_error": "On metals of V to Ni other than oxides and halides in our tests, it told rightly whether a magnet has a net moment or is an antiferromagnet in 82 of 96, made strong magnets' net moments 14% too large on average, and gave moments to 13 of 22 that have no magnetic order. Its competing phases and elements may have used any of our builds. Put on one zero, their energies agreed within 0.13 meV per atom in nine of ten, but about one magnetic run in fifty ended in another state."}, "notes": ["The moments are spins alone, and a site's is that within a sphere whose radius is about 0.4 of its atom's shortest bond.", "A label such as As1 counts that element's sites, in the structure's order.", "Moments that are too large can reverse the polarisation's sign, as they do in iron.", "In our tests r²SCAN made most magnetic metals' net moments too large, a few by over half. A weak moment can be several times too large, and even a large one may not be real."], "caution": "Some of these results are doubtful; see the notes after them.", "structure": {"cell": {"a": 4.201, "c": 22.575}, "sites": [["Ca", "4e", 0, 0, 0.1612], ["Mg", "4f", "1/3", "2/3", 0.5421], ["Ni", "2c", "1/3", "2/3", 0.25], ["As", "2d", "1/3", "2/3", 0.75], ["As", "4f", "1/3", "2/3", 0.0804]], "relaxed_in": "r²SCAN", "starting_structure": "a calculated one, made by putting other elements into a structure from the Materials Project or the Crystallography Open Database and relaxing it with the learned potential PET-OMat"}, "values": {"magnetic_order": "ferromagnetic", "kind_of_order_is_decided_in_this_method": false, "net_moment_μB_per_formula_unit": 0.48, "magnetisation_T": 0.032, "site_moments_μB": {"Ni": 0.38, "As1": 0.04}, "spin_polarisation_at_fermi_level_percent": -69, "list_of_orders": [{"order": "spins opposed in none of the Ni–Ni pairs at 4.20 Å and all at 11.55 Å", "energy_meV_per_magnetic_atom": 0.0}, {"order": "spins opposed in none of the Ni–Ni pairs at 4.20 Å and half at 11.55 Å", "energy_meV_per_magnetic_atom": 0.0}, {"order": "parallel spins", "energy_meV_per_magnetic_atom": 0}, {"order": "no moments", "energy_meV_per_magnetic_atom": 24}]}, "ground_state": {"method": "r²SCAN", "program": "dft", "energy_above_hull_meV_per_atom": 45}, "notes_on_the_results": {"notes": ["By their coarse meshes of k-points, the list's energies can be several meV off.", "The polarisation is averaged over about 0.1 eV, and is negative since it favours the minority spin.", "The magnetic order is undecided, since the lowest states are too close to rank with confidence. One of them has opposed spins and no net moment, and the values are for another. DFT often gives a metal weak moments that the real one lacks, so this one's may not be real.", "This is the lowest state found from eight collinear starts. The list's distances and energies, per Ni, are from rougher runs with fewer k-points, on the structure relaxed from parallel spins. With the full k-points, and relaxed only where that promised a gain, the best other state lies 0.1 meV per Ni higher. The list leaves out further states, from +27 up."]}}